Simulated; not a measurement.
{"formula": "Cs2AgGa3F12", "space_group": "R-3m", "property": "refractive index and optical absorption", "method": {"name": "r²SCAN by independent particles, moved to HSE06's gap, without excitons, local fields, phonons or spin–orbit coupling", "program": "dft", "known_error": "In our tests on 54 crystals with direct gaps over 1.2 eV, it missed the refractive index measured below the gap by 3% on average, while Abbe numbers were about a quarter too high, and absorption near the edge was often only half the measured."}, "notes": ["The onsets rest on HSE06's gap, which is too narrow in such halides, and leave out excitons, which lower a real edge and so take back part of that error. In our tests on five, that gap lay from 1.5 eV under the measured edge of absorption to 0.3 above it.", "The remaining notes are on the crystal's structure and ground state.", "r²SCAN puts Cu's and Ag's filled d levels too high, so such a compound's gap is typically 1 to 2 eV too narrow, and can close."], "caution": "Some of these results are doubtful; see the notes after them.", "values": {"refractive_index_at_long_wavelengths": 1.48, "electronic_permittivity": 2.2, "refractive_index_at_589_nm": 1.49, "refractive_index_at_589_nm_by_polarisation": {"across c": 1.49, "along c": 1.5}, "birefringence_at_long_wavelengths": 0.01, "birefringence_at_589_nm": 0.011, "abbe_number": 85, "onset_of_direct_absorption_at_1_per_μm_eV": 6.12, "onset_above_band_gap_eV": 1.26, "onset_of_direct_absorption_at_10_per_μm_eV": 8.33, "direct_absorption_at_589_nm_per_μm": 0, "efficiency_of_an_ideal_solar_cell_0.5_μm_thick_by_direct_absorption_percent": 0.0}, "structure": {"cell": {"a": 7.357, "c": 18.284}, "sites": [["Cs", "6c", 0, 0, 0.3836], ["Ag", "3a", 0, 0, 0], ["Ga", "9d", 0.5, 0, 0.5], ["F", "18h", 0.1274, 0.8726, 0.1649], ["F", "18h", 0.1642, 0.8358, 0.7331]], "relaxed_in": "r²SCAN", "starting_structure": "a calculated one from the Alexandria database"}, "ground_state": {"method": "r²SCAN", "program": "dft", "energy_above_hull_meV_per_atom": 0, "magnetic_order": "none"}, "notes_on_the_results": {"notes": ["Every transition is moved up by 1.50 eV, which makes the least direct gap 4.86 eV, as in HSE06. That is also its band gap.", "The transition across r²SCAN's least direct gap, at Γ, is forbidden or nearly so: its Kane energy 2|p|²/m is under 0.01 eV. The first transition at that point whose mean Kane energy is 1 eV or more lies 3.02 eV higher.", "Direct absorption that is under 1 per μm, but can still matter in a thick piece, begins at the least direct gap of 4.86 eV.", "Some polarisation reaches 1 per μm at 6.09 eV, but from 6.38 to 6.79 eV none does, and only at 6.85 eV do they all. By axis, it is first reached at 6.09 eV across c and 6.85 eV along c. In between, the strongest absorption falls back to 0.21 per μm, at 6.58 eV.", "Up to 12 eV, the mean ε₂, smoothed by 0.1 eV, has a peak of 0.92 at 9.3 eV.", "Spin–orbit coupling, which is left out, narrows the band gap by 0.10 eV, and may move the onsets by as much.", "A weaker band lies below the main absorption, and the onset at 1 per μm may be either's."]}, "run_times": {"this_property": ["HSE06 single point with band energies (18 atoms, 16 k-points, bands at 2 k-points): 17 s on 16 vCPUs (AMD EPYC).", "r²SCAN single point with independent-particle optics (18 atoms, 4×4×4 k-mesh, 139 bands, k·p interpolation between the k-points): 48 s on 4 vCPUs (AMD EPYC).", "r²SCAN single point with independent-particle optics (18 atoms, 4×4×4 k-mesh, 1 k-point for the optics, 30 empty bands): 15 s on 4 vCPUs (AMD EPYC).", "Together these used 8.7 vCPU-minutes."]}}